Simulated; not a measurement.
{"title": "Selective deposition: the packing of a layer of phenol on amorphous Si₃N₄ with 4.3 NH₂ and 4.3 NH per nm²", "series": [{"series": "Selective deposition: a layer of phenol on each surface", "what_changes": "the surface"}, {"series": "Selective deposition: a layer of each inhibitor on amorphous Si₃N₄ with 4.3 NH₂ and 4.3 NH per nm²", "what_changes": "the inhibitor"}], "layer": "a layer of C₆H₅O and H from phenol, held by O–Si bonds, in which each molecule has opened one of the face's own bonds", "equation": "phenol → C₆H₅O* + H*", "notation": "A star marks what is bound to the surface. The bonds to the face that are named or listed are only those of each molecule's largest fragment.", "method": {"slab": "The slab was cut from a glass that learned NEP potentials quenched from the melt, and that r²SCAN+rVV10 relaxed to zero stress. Its lower part is held, and the cut bonds there are capped with H. The learned PET-MAD-S 1.6 annealed both the glass and the slab's top, and r²SCAN+rVV10 then chose among several forms. For this record DFT relaxed all but the 39 held atoms of the slab's 105 (Si₃₁N₄₆H₂₈), in a periodic cell of 10.73 by 10.87 Å at 87° (1.16 nm²) that is 30 Å high.", "dft": "Plane-wave PAW DFT, with a cutoff of 540 eV (around which the plane waves fade out), the Γ point alone, Gaussian smearing of 0.01 eV and a dipole correction. Each gas is one molecule in a box, at the same cutoff. Structures were converged on r²SCAN+rVV10's own forces, nearly always to 0.04 eV/Å, and to 0.1 unless a doubt says otherwise, by our optimiser, in which a learned potential only chooses the next point. Each energy is then a single point with a search for lower electronic states, magnetic ones included. The values in HSE06-D3(BJ), optB88-vdW, rev-vdW-DF2 and ωB97M-V are such single points on r²SCAN+rVV10's structures, and not those methods' own minima or saddles.", "form": "Its form is the product of a first reaction on the clean face: scission of its O–H bond. Our rule on r²SCAN+rVV10's rates picked it as the likeliest to last, of the forms that were calculated. Each molecule adds across a bond of the face's, which opens. The first takes the best of those, which may be a strained one.", "search": "Molecules were added one at a time, from 261 starts in all, which the potential PET-MAD (PET-MAD-S 1.6, learned from r²SCAN without spin), with D3(BJ) added, relaxed and ranked. In that search each took the lowest site that was left, and the earlier ones kept theirs, though DFT may have preferred other sites at each coverage. The best were also annealed from 450 K with a second learned potential. At each listed coverage DFT took a few steps from the best few of each search, and relaxed the lowest. A lower packing may exist."}, "known_errors": ["This method's transition states missed our check against measurements: r²SCAN+rVV10 put 18 of 19, mostly of small molecules on silicon and metals, lower against the gas than experiments do, and was off by 0.38 eV on average (76% of their mean size, or 3.7 decades in a rate at 250 °C), and rev-vdW-DF2 by 0.30 eV (59%). A second check judged r²SCAN+rVV10's mean errors by pass marks that we fixed beforehand. Its measurements are mostly of small molecules, and its desorptions mostly of weakly bound ones, near 200 K. The 55 free-energy barriers to desorption from metals were 22% off, mostly too high, which passes, but is no better than guessing one value for all (rev-vdW-DF2 was 30% off, mostly too low, and misses). Without Au and Ag r²SCAN+rVV10's error is 32%, which would miss. The 31 on bare oxides and graphite were 18% off, which passes (rev-vdW-DF2 was 29% off, and misses). The 20 prefactors of desorption were 1.5 decades off, mostly too high, which only just passes, but is no better than guessing one value for all. The 16 free-energy barriers to a first reaction on metals were 26% off, mostly too low, which misses (rev-vdW-DF2 was 26% off, mostly too low, and misses). The 14 free-energy barriers to a layer's decomposition on metals were 51% off, mostly too high, which misses, and is no better than guessing one value for all (rev-vdW-DF2 was 50% off, and misses). The worst was four times too high, in a perfect layer that left its fragments no free site, and 3 more layers gave no value. The 10 chances that a precursor reacts at a collision were 4.2 decades off, too high in 8, which misses, and is no better than guessing one value for all (rev-vdW-DF2 was 4.0 decades off, too high in 8, and misses). About half of those references are our estimates from the dose that saturates a face, whereas the calculation is for its best site. The 12 chances that H₂ or CH₄ reacts at a collision with a metal were 1.6 decades off, too high in 12, which passes (rev-vdW-DF2 was 1.0 decades off, too high in 10, and passes). The 43 full layers' densities were 27% off, which misses. On metals the outcome was right for 42 of 43 molecules that react on heating, and 18 of 27 that leave whole, which misses. Another 5 of its slowest cases hadn't ended. No rate was checked for a precursor of Mo, Ru or Hf, on a native oxide, or for any precursor on a layer.", "Of 30 random early layers that were searched again, twice as hard and from another seed, 28 (nine on conductors) were compared in r²SCAN+rVV10, as the other two had since been given another form. The full layer's count changed in 10 (36%), by one molecule in seven and by two in three, so its density is rough. At the same coverage the mean energy of adding moved by 0.05 eV on average (4% of its mean size), either way. The first molecule's moved by over 0.1 eV in five, and by 0.69 eV (32%) at most.", "This is one patch of 1.2 nm² of one glass, whose sites differ from each other and from other patches'. Its top has tetrahedra that share an edge, which may be unusually reactive.", "Every molecule takes one form, that of the first on the clean face, and counts only if it lies about as close to the face as that. Later reactions, such as further bonds to the face or cross-links, are left out, as are the barriers to adding each molecule. The cell holds a whole number of molecules, so the density comes in steps of 0.86 per nm². A real layer has disorder and gaps that so small a cell can't show.", "Energies are electronic ones, extrapolated to no smearing, with no zero-point, thermal or entropy terms and no spin–orbit coupling. They hold for this slab and coverage, and the slab's size wasn't varied for this case.", "These are calculated steps on ideal slabs, and no forecast of whether or where a film grows, even where the methods agree. A rule that we built on such steps called 22 of 50 published cases of selective deposition rightly (44%), where always saying “no selectivity” gets 25.", "The Si₃N₄ slab isn't in its lowest form. The values here count from the slab as it was prepared, unless they say otherwise."], "doubts": ["Some of these results are doubtful; see the notes after them."], "coverages": {"about": "An energy of adding is the equation's, for each molecule that was added since the row before, and is negative where that is favourable. Heights are those of each molecule's top atom above the clean face's four highest heavy atoms. The hidden share and the widest opening (a circle's diameter) are of the molecules' van der Waals spheres, seen from straight above. The spacing is the mean distance to the nearest molecule's foot. Charges are Bader's, for each molecule's largest fragment. All but the energies are r²SCAN+rVV10's.", "in_order": [{"molecules": 0, "per_nm2": 0.0, "protons_on_the_face": {"N–H": 15}, "dipole_e_Å": 0.48, "levels_from_the_vacuum_eV": {"highest_filled": -4.53, "lowest_empty": -0.76}}, {"molecules": 1, "per_nm2": 0.9, "energy_of_adding_eV": {"r²SCAN+rVV10": -1.89, "rev-vdW-DF2": -1.61, "optB88-vdW": -1.81, "HSE06-D3(BJ)": -1.89, "ωB97M-V": -1.92}, "bonds_to_the_face": {"O–Si": {"for_each_molecule": 1.0, "mean_Å": 1.68}}, "heights_Å": [5.4], "spacing_Å": 10.7, "hidden_share": 0.23, "widest_opening_Å": 8.1, "charge_e": -0.87, "protons_on_the_face": {"N–H": 16}, "dipole_e_Å": 0.36, "levels_from_the_vacuum_eV": {"highest_filled": -4.76, "lowest_empty": -0.99}}, {"molecules": 2, "per_nm2": 1.7, "is": "the full layer", "bonds_to_the_face": {"O–Si": {"for_each_molecule": 1.0, "mean_Å": 1.67}}, "heights_Å": [3.8, 5.4], "spacing_Å": 3.8, "hidden_share": 0.52, "widest_opening_Å": 4.8, "charge_e": -0.86, "protons_on_the_face": {"N–H": 17}, "dipole_e_Å": 0.31, "levels_from_the_vacuum_eV": {"highest_filled": -4.84, "lowest_empty": -1.23}}, {"molecules": 3, "per_nm2": 2.6, "is": "one more than the full layer", "bonds_to_the_face": {"O–Si": {"for_each_molecule": 1.0, "mean_Å": 1.67}}, "hydrogen_bonds": {"the face's N–H to its O": {"for_each_molecule": 0.3, "mean_Å": 1.89}}, "heights_Å": [3.9, 5.5, 5.8], "spacing_Å": 4.0, "hidden_share": 0.66, "widest_opening_Å": 4.7, "charge_e": -0.86, "protons_on_the_face": {"N–H": 18}, "dipole_e_Å": 0.42, "levels_from_the_vacuum_eV": {"highest_filled": -4.6, "lowest_empty": -1.28}}]}, "full_layer": {"criterion": "By our own criterion the layer is full once further molecules would each gain over 0.6 eV less than the first, on average. That includes 0.1 eV, as its first molecule lies deeper than in the separate calculation on the clean face. The rest is the least limit that we use.", "molecules": 2, "per_nm2": 1.7, "count_by_each_method_among_the_listed_coverages": {"r²SCAN+rVV10": 2, "rev-vdW-DF2": 2, "optB88-vdW": 3, "HSE06-D3(BJ)": 2, "ωB97M-V": 2}}, "values": [{"quantity": "the energy of adding the first molecule", "eV": {"r²SCAN+rVV10": -1.89, "rev-vdW-DF2": -1.61, "optB88-vdW": -1.81, "HSE06-D3(BJ)": -1.89, "ωB97M-V": -1.92}, "agreement": "The slab's 5 methods with dispersion agree on the sign, and span 0.31 eV, or 16% of r²SCAN+rVV10's value."}, {"quantity": "the mean energy of adding a molecule, up to the full layer", "eV": {"r²SCAN+rVV10": -1.85, "rev-vdW-DF2": -1.63, "optB88-vdW": -1.85, "HSE06-D3(BJ)": -1.85, "ωB97M-V": -1.9}, "agreement": "The slab's 5 methods with dispersion agree on the sign, and span 0.27 eV, or 15% of r²SCAN+rVV10's value."}], "structure": {"about": "The full layer as r²SCAN+rVV10 relaxed it, in Å, without the hydrogens on carbon. The vacuum lies along +z.", "cell_in_the_plane": [[10.73, 0.0], [0.59, 10.85]], "molecules": ["O 5.43 0.20 14.86; C 5.03 0.66 16.08; C 3.78 0.29 16.57; C 3.37 0.72 17.82; C 4.20 1.51 18.61; C 5.46 1.87 18.12; C 5.88 1.44 16.86; H 7.31 2.63 12.05", "O 3.23 8.46 14.96; C 3.18 7.28 15.63; C 2.15 7.04 16.54; C 2.14 5.85 17.27; C 3.16 4.92 17.12; C 4.19 5.18 16.23; C 4.21 6.35 15.47; H 1.85 9.62 11.41"], "atoms_of_the_face_that_they_are_bonded_to": "N 8.06 2.57 11.37; N 0.85 9.66 11.30; Si 5.81 1.11 13.51; Si 2.40 8.91 13.59"}, "notes_on_the_results": {"doubts": ["Its first molecule's energy is -1.89 eV in r²SCAN+rVV10, where the separate calculation of its reactions on the clean face gave -1.45, at another site or in another pose or cell."]}, "run_times": ["search for a layer's packing with the learned potential PET-MAD and D3(BJ), 5 runs (118 to 170 atoms): 673 to 945 s each on 32 vCPUs (AMD EPYC).", "r²SCAN+rVV10 relaxation, with the learned potential PET-MAD choosing the steps, 4 runs (105 to 131 atoms): 31 to 350 s each on 16 vCPUs (AMD EPYC, Intel Xeon).", "r²SCAN+rVV10 single point, with a search for lower electronic states, 9 runs (105 to 170 atoms): 65 to 242 s each on 16 vCPUs (AMD EPYC, Intel Xeon).", "anneals by molecular dynamics, and relaxations with a learned potential, and not DFT, 5 runs (118 to 170 atoms): 149 to 206 s each on one shared H100.", "r²SCAN+rVV10 start of a relaxation, with the learned potential PET-MAD choosing the steps, 25 runs (118 to 170 atoms): 31 to 191 s each on 16 vCPUs (AMD EPYC, Intel Xeon).", "r²SCAN+rVV10 relaxation of a molecule in the DFT code, with the learned potential PET-MAD choosing the steps (13 atoms): 48 s on 8 vCPUs (AMD EPYC).", "r²SCAN+rVV10 single point of a molecule in the DFT code, with a search for lower electronic states (13 atoms): 70 s on 8 vCPUs (AMD EPYC).", "search for a layer's weakest molecule with the learned potential PET-MAD and D3(BJ), 2 runs (131 to 144 atoms): 70 to 97 s each on 16 vCPUs (AMD EPYC).", "rev-vdW-DF2 single point, with a search for lower electronic states, 4 runs (105 to 144 atoms): 33 to 146 s each on 16 vCPUs (AMD EPYC, Intel Xeon).", "optB88-vdW single point, with a search for lower electronic states, 4 runs (105 to 144 atoms): 34 to 97 s each on 16 vCPUs (AMD EPYC, Intel Xeon).", "HSE06-D3(BJ) single point, with a search for lower electronic states (105 atoms): 13 s on one H200.", "ωB97M-V single point, with a search for lower electronic states (105 atoms): 24 s on one H200.", "HSE06-D3(BJ) single point, with a search for lower electronic states, 3 runs (118 to 144 atoms): 136 to 372 s each on 16 vCPUs (AMD EPYC, Intel Xeon).", "ωB97M-V single point, with a search for lower electronic states, 3 runs (118 to 144 atoms): 513 to 3,219 s each on 16 vCPUs (AMD EPYC, Intel Xeon).", "rev-vdW-DF2 single point of a molecule in the DFT code, with a search for lower electronic states (13 atoms): 20 s on 8 vCPUs (AMD EPYC).", "optB88-vdW single point of a molecule in the DFT code, with a search for lower electronic states (13 atoms): 20 s on 8 vCPUs (AMD EPYC).", "HSE06-D3(BJ) single point of a molecule in the DFT code, with a search for lower electronic states (13 atoms): 59 s on 8 vCPUs (Intel Xeon).", "ωB97M-V single point of a molecule in the DFT code, with a search for lower electronic states (13 atoms): 156 s on 8 vCPUs (Intel Xeon)."]}